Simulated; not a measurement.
{"formula": "Ba2CoN2", "space_group": "I4/mmm", "property": "orbital make-up of the electronic states", "method": {"name": "r²SCAN, with Löwdin's projections of the states", "program": "our DFT code", "known_error": "In our tests on 61 crystals, our DFT code and VASP agreed within 0.05 eV on a centre and 1 point on a share nine times in ten, but another choice of orbitals often changes a share by 10 to 60% of itself, and typically moves a centre by 0.1 eV, or by 0.3 for an early metal's d and 0.7 for a metal's p."}, "notes": ["Our DFT code projects the states on free atoms' orbitals, made orthogonal by Löwdin's method, and our own script averages over energy, so counts and shares are approximate.", "A shell's centre is the mean energy of the middle 80% of its filled states, over all its element's atoms, and its marks are the means around their 10% and 90% points. Its count includes its share of the bonds, so a formally empty shell has one too.", "What a shell has below the lowest energy that is counted, as in the 2s bands of N, O and F, is left out, so its count can be short.", "Energies are from the valence-band top, and states are counted down to −12 eV, or −17 for Ba 5p. A shell may have gaps between its marks, so its centre is a mean and needn't be a level. Weight in a distant band can pull a mark far out, and the centre too.", "The shares of the highest filled and the lowest empty state are means over any states that are degenerate with them. Those within 0.3 eV can differ, since a flatter band nearby can outweigh that state.", "The rest of the states lies in shells that aren't named, such as most elements' outer s, or in no orbital, as between the atoms. Most metals' empty p shells aren't projected on, so their neighbours' counts and shares take in part of that weight.", "The empty d shell of Ba is projected on for the shares, and not for the counts.", "The d shell of Ba is wide enough to take in part of the neighbours' states, so its weight in the filled states can be too high.", "These states are calculated without spin–orbit coupling, which would split Ba 5p.", "The remaining notes are on the crystal's structure and ground state.", "r²SCAN can choose the wrong magnetic order, or give one to a crystal that really has none."], "caution": "The crystal's structure or ground state is in some doubt; see the notes after the results.", "structure": {"cell": {"a": 4.109, "c": 13.037}, "sites": [["Ba", "4e", 0, 0, 0.3503], ["Co", "2a", 0, 0, 0], ["N", "4e", 0, 0, 0.1355]], "relaxed_in": "r²SCAN", "starting_structure": "a calculated one from the Materials Project"}, "values": {"filled_shells": {"Ba 5p": {"electrons_per_atom": 6.0, "centre_eV": -12.32, "lower_mark_eV": -13.6, "upper_mark_eV": -11.5}, "Co 3d": {"electrons_per_atom": 7.3, "centre_eV": -2.78, "lower_mark_eV": -4.2, "upper_mark_eV": -0.8}, "N 2p": {"electrons_per_atom": 4.6, "centre_eV": -1.52, "lower_mark_eV": -3.6, "upper_mark_eV": -0.3}}, "shares_within_0.3_eV_of_the_valence_band_top_percent": {"N 2p": 57, "Co 3d": 25, "Ba 5d": 13, "the rest": 6}, "shares_within_0.3_eV_of_the_conduction_band_bottom_percent": {"Co 3d": 80, "Ba 5d": 12, "N 2p": 5, "the rest": 3}, "shares_of_the_highest_filled_state_percent": {"N 2p": 61, "Co 3d": 26, "Ba 5d": 10, "the rest": 3}, "shares_of_the_lowest_empty_state_percent": {"Co 3d": 67, "Ba 5d": 30, "N 2p": 1, "the rest": 2}}, "ground_state": {"method": "r²SCAN", "program": "our DFT code", "energy_above_hull_meV_per_atom": 23, "magnetic_order": "antiferromagnetic"}, "notes_on_the_results": {"notes": ["The highest energy at which Ba 5p holds most of the states is −11.37 eV, with no empty range between that and the next filled states.", "The remaining notes are on the crystal's structure and ground state.", "Without a U, the gap in r²SCAN of a compound with moments on an open d shell can be several times too narrow."]}, "run_times": {"this_property": ["Our DFT code, r²SCAN single point with density of states, 2 runs (10 atoms, 256 k-points, 1,372-point k-mesh for the density of states, spin-polarised): 49 s to 1.9 min each on 16 vCPUs (Intel Xeon).", "Of these, the runs added for the analysis of the shells (methods run: r²SCAN) used 30 vCPU-minutes.", "Of these, the runs added for the analysis of the band edges (methods run: r²SCAN) used 13 vCPU-minutes.", "A calculation may also rest on runs that weren't added for it."]}}